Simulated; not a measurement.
{"formula": "NbPt5Al", "space_group": "P4/mmm", "property": "Bader charges", "method": {"name": "r²SCAN, with Bader's analysis of the density", "program": "our DFT code", "known_error": "In our tests on over 100 crystals, our DFT code's and VASP's mean charges of an element differed by 0.01 e in the median, and by about 0.3 e at most, in perchlorates, where our DFT code's match a calculation with all the electrons."}, "notes": ["Sites are numbered by element in the order of the structure's list, and are given only where an element's atoms differ by 0.05 e or more.", "A Bader charge is not an oxidation state: in a salt it's usually smaller, and in an alloy it also counts how the atoms share the space.", "Our own script averages the atoms' charges, and gives any maximum of the density on a bond between two like atoms of a non-metal or metalloid to those atoms.", "Electrons between the atoms, as in an electride, count as an atom's unless the density has a maximum there.", "The values leave out spin–orbit coupling."], "structure": {"cell": {"a": 3.999, "c": 6.935}, "sites": [["Nb", "1a", 0, 0, 0], ["Pt", "1c", 0.5, 0.5, 0], ["Pt", "4i", 0, 0.5, 0.2792], ["Al", "1d", 0.5, 0.5, 0.5]], "relaxed_in": "r²SCAN", "starting_structure": "a calculated one from the Alexandria database"}, "values": {"mean_charges_e": {"Nb": 1.75, "Pt": -0.79, "Al": 2.22}, "charges_of_unlike_sites_e": {"Pt1": -0.51, "Pt2": -0.86}, "mean_basin_volumes_Å3": {"Nb": 11.6, "Pt": 19.0, "Al": 4.4}}, "ground_state": {"method": "r²SCAN", "program": "our DFT code", "energy_above_hull_meV_per_atom": 12, "magnetic_order": "none"}, "run_times": {"this_property": ["Our DFT code, r²SCAN single point with Bader charges (7 atoms, 810 k-points): 19 s on 4 vCPUs (AMD EPYC)."]}}